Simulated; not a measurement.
{"formula": "Mn3Sn", "space_group": "P6_3/mmc", "property": "the elastic constants, and the bulk, shear and Young's moduli", "method": {"name": "small strains, starting from the crystal as relaxed in r²SCAN", "program": "VASP 6.6.1", "run_in": "r²SCAN", "as_run": ["VASP strained the relaxed crystal, in r²SCAN."], "in_general": "The cell is strained slightly along each independent direction, its atoms are relaxed, and the elastic constants are read from the stresses, in the ground state's own method and magnetic order. The moduli are Hill's means for a dense polycrystal at 0 K. They say how a perfect crystal gives at first, and nothing of when it yields or breaks. Our DFT code, VASP or ABINIT gives the forces and stresses, and our own scripts fit the constants to them. Outside our DFT code they also relax the atoms, and they correct VASP's stress for its cutoff.", "caveats": ["Real crystals have a little extra Mn on the Sn sites. This is the ideal Mn₃Sn."]}, "notes": ["VASP strained the relaxed crystal, in r²SCAN."], "values": {"bulk_modulus_in_GPa": 69, "shear_modulus_in_GPa": 43, "Young's_modulus_in_GPa": 106}, "structure": {"cell": {"a": 5.801, "c": 4.613}, "sites": [["Mn", "6h", 0.8397, 0.6794, 0.25], ["Sn", "2c", "1/3", "2/3", 0.25]], "relaxed_in": "r²SCAN", "starting_structure": "a measured one from the Crystallography Open Database"}, "notes_on_the_results": {"notes": ["Elastic constants in GPa (atoms relaxed under strains of about 2%, x along a and y in the plane of a and b, averaged over magnetic domains): C₁₁ = 118, C₁₂ = 36.5, C₁₃ = 41.1, C₃₃ = 152, C₄₄ = 41.9.", "A polycrystal, by Hill's mean: bulk modulus 68.9 GPa, shear modulus 42.6 GPa, Young's modulus 106 GPa, Poisson's ratio 0.24."], "on_the_method": {"caveats": ["Its ground state is ferrimagnetic by opposed spins, unequal in size or number, on sites that are all alike in the starting structure."]}}, "run_times": {"this_calculation": ["The learned potential PET-OMat, finite-difference Hessian to precondition DFT's relaxation, 7 runs (8 atoms): 9 s each on 4 vCPUs (Intel Xeon), summing to 63 s.", "VASP, r²SCAN relaxation in a fixed cell for the elastic constants, 7 runs (8 atoms, 2,160 k-points, spin-polarised): from 32 min (2 steps) to 2.9 h (4 steps) on 32 vCPUs, summing to 13 h.", "Together these used 423 vCPU-hours."]}}